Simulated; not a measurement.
{"formula": "Na2PuAgSb2", "space_group": "Pmc2_1", "property": "orbital make-up of the electronic states", "method": {"name": "r²SCAN+rVV10, with Löwdin's projections of the states", "program": "our DFT code", "known_error": "In our tests on 61 crystals, our DFT code and VASP agreed within 0.05 eV on a centre and 1 point on a share nine times in ten, but another choice of orbitals often changes a share by 10 to 60% of itself, and typically moves a centre by 0.1 eV, or by 0.3 for an early metal's d and 0.7 for a metal's p."}, "notes": ["Our DFT code projects the states on free atoms' orbitals, made orthogonal by Löwdin's method, and our own script averages over energy, so counts and shares are approximate.", "A shell's centre is the mean energy of the middle 80% of its filled states, over all its element's atoms, and its marks are the means around their 10% and 90% points. Its count includes its share of the bonds, so a formally empty shell has one too.", "Energies are from the Fermi level, and states are counted down to −12 eV, or −17 for Pu 6d, Sb 5s and Sb 5p. A shell may have gaps between its marks, so its centre is a mean and needn't be a level. Weight in a distant band can pull a mark far out, and the centre too.", "In reality the 5f states of Pu are much changed by spin–orbit coupling and by correlation, which are left out, so their figures are only a rough guide.", "Densities of states are of both spins, and are converged to about 5%, except beside narrow peaks and in dips. Those at the Fermi level are averaged over about 0.1 eV, so beside a steep edge they take in its tail.", "The rest of the states lies in shells that aren't named, such as most elements' outer s, or in no orbital, as between the atoms. Most metals' empty p shells aren't projected on, so their neighbours' counts and shares take in part of that weight.", "The d shell of Pu is wide enough to take in part of the neighbours' states, so its weight in the filled states and at the Fermi level can be too high.", "These states are calculated without spin–orbit coupling, which would split Sb 5p.", "The remaining notes are on the crystal's structure and ground state.", "A partly filled 5f shell has several states in r²SCAN, and a calculation can end in one that is up to 0.1 eV per atom above the lowest, with another gap and another ranking of the magnetic orders. In our tests, r²SCAN's volumes for metals with moments on plutonium ran from 6% too small to 10% too large.", "The ground state's moments on plutonium are the spins alone, without the orbital moments that spin–orbit coupling brings. The real moments on plutonium, and their order, may be quite different, and in many such metals they vanish.", "DFT can miss strong correlation in the 5f bands of plutonium, so the real states at the Fermi level may be quite different.", "r²SCAN+rVV10 can give a metal moments that are too large, or that the real one lacks, and can choose the wrong order."], "values": {"filled_shells": {"Pu 6d": {"electrons_per_atom": 2.4, "centre_eV": null, "lower_mark_eV": null, "upper_mark_eV": -0.8}, "Pu 5f": {"electrons_per_atom": 5.4, "centre_eV": -1.22, "lower_mark_eV": -2.0, "upper_mark_eV": -0.5}, "Ag 4d": {"electrons_per_atom": 9.8, "centre_eV": -4.85, "lower_mark_eV": -5.1, "upper_mark_eV": -3.7}, "Sb 5s": {"electrons_per_atom": 1.6, "centre_eV": -9.17, "lower_mark_eV": -9.6, "upper_mark_eV": -6.3}, "Sb 5p": {"electrons_per_atom": 4.0, "centre_eV": -2.08, "lower_mark_eV": -4.4, "upper_mark_eV": -0.8}}, "states_at_the_fermi_level_per_eV_per_atom": 0.23, "mean_states_per_eV_per_atom_in_ranges_from_the_fermi_level": {"−1.5 to 0 eV": 0.82, "−0.3 to 0 eV": 0.16, "0 to 0.3 eV": 0.9, "0 to 1.5 eV": 0.34}, "shares_at_the_fermi_level_percent": {"Pu 5f": 80, "Sb 5p": 11, "Pu 6d": 5, "Ag 4d": 1, "the rest": 2}, "states_at_the_fermi_level_per_eV_per_atom_of_its_element": {"Pu 6d": 0.067, "Pu 5f": 1.1, "Ag 4d": 0.018, "Sb 5s": 0.001, "Sb 5p": 0.076}}, "structure": {"cell": {"a": 4.665, "b": 8.887, "c": 7.594}, "sites": [["Na", "2a", 0, 0.1588, 0], ["Na", "2b", 0.5, 0.0708, 0.3235], ["Pu", "2a", 0, 0.4593, 0.3615], ["Ag", "2b", 0.5, 0.3157, 0.7073], ["Sb", "2a", 0, 0.1726, 0.5954], ["Sb", "2b", 0.5, 0.3765, 0.0864]], "relaxed_in": "r²SCAN+rVV10", "starting_structure": "a calculated one from the Alexandria database"}, "ground_state": {"method": "r²SCAN+rVV10", "program": "our DFT code", "energy_above_hull_meV_per_atom": 9, "magnetic_order": "antiferromagnetic"}, "notes_on_the_results": {"notes": ["Part of Pu 6d lies far down, among the s bands, which pull its lower mark down to −9.0 eV, and can pull its centre too, which comes out at −3.06 eV, so neither is given as a value.", "Within 1.5 eV of the Fermi level the density of states, per eV and atom and averaged over about 0.1 eV, is highest (1.48) at −1.35 eV. It stays above half of that from −2.28 to −1.12 eV, which reaches beyond those 1.5 eV. Within 1.5 eV of the Fermi level it is lowest (0.056) at +0.60 eV.", "The remaining notes are on the crystal's structure and ground state.", "Spin–orbit coupling takes the ground state's density of states at the Fermi level from 0.23 to 0.11 per eV per atom."]}, "run_times": {"this_property": ["Our DFT code, r²SCAN+rVV10 single point with density of states (24 atoms, 120 k-points, 504-point k-mesh for the density of states, spin-polarised): 11 min on 16 vCPUs (Intel Xeon)."]}}